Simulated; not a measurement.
{"formula": "Pb3Ga2I8", "space_group": "C2/m", "property": "Bader charges", "method": {"name": "r²SCAN+rVV10, with Bader's analysis of the density", "program": "our DFT code", "known_error": "In our tests on over 100 crystals, our DFT code's and VASP's mean charges of an element differed by 0.01 e in the median, and by about 0.3 e at most, in perchlorates, where our DFT code's match a calculation with all the electrons."}, "notes": ["A Bader charge is not an oxidation state: in a salt it's usually smaller, and in an alloy it also counts how the atoms share the space.", "Our own script averages the atoms' charges, and gives any maximum of the density on a bond between two like atoms of a non-metal or metalloid to those atoms.", "The values leave out spin–orbit coupling.", "The remaining notes are on the crystal's structure and ground state.", "Without spin–orbit coupling, the gap in r²SCAN+rVV10 of a halide of Tl or Pb is typically about 10% too narrow.", "With spin–orbit coupling a gap in r²SCAN+rVV10 is usually too narrow, so it needn't be nearer the real one than the gap without."], "structure": {"cell": {"a": 16.69, "b": 8.958, "c": 7.786, "beta": 107.25}, "sites": [["Pb", "2a", 0, 0, 0], ["Pb", "4h", 0, 0.2613, 0.5], ["Ga", "4i", 0.2419, 0, 0.8329], ["I", "4i", 0.1228, 0, 0.4083], ["I", "4i", 0.3834, 0, 0.5966], ["I", "8j", 0.1195, 0.2508, 0.9104]], "relaxed_in": "r²SCAN+rVV10", "starting_structure": "a calculated one from the Alexandria database"}, "values": {"mean_charges_e": {"Pb": 0.99, "Ga": 0.6, "I": -0.52}, "mean_basin_volumes_Å3": {"Pb": 26.7, "Ga": 26.7, "I": 50.0}}, "ground_state": {"method": "r²SCAN+rVV10", "program": "our DFT code", "energy_above_hull_meV_per_atom": 86, "magnetic_order": "none"}, "notes_on_the_results": {"notes": ["The basins leave out 4% of the cell, where the density is under 0.001 electrons per bohr³."]}, "run_times": {"this_property": ["Our DFT code, r²SCAN+rVV10 single point with Bader charges (13 atoms, 75 k-points): 28 s on 16 vCPUs (Intel Xeon)."]}}